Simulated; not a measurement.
{"formula": "HoCr6Ge6", "space_group": "Amm2", "property": "phonon-limited electrical resistivity", "method": {"name": "An attempt at harmonic phonons and their coupling to the electrons by linear response in r²SCAN, without spin–orbit coupling, and then at the Boltzmann equation, whose result our own script scales to the converged plasma energy", "program": "our DFT code", "known_error": "In our tests it gave 0.35 to 1.6 times the measured resistivities of 37 compounds, and typically 0.85 times, but no crystal in those tests has 4f moments."}, "notes": ["Spin fluctuations are left out, and if they are strong here they would add to the resistivity. The 4f moments of Ho, which would scatter the carriers too, are left out.", "The remaining notes are on the crystal's structure and ground state.", "Ho is calculated as trivalent, with its 4f electrons held in the core, so their moment and levels are left out. Its PAW file is pslibrary's, regenerated with an added f projector that was set by agreement with VASP.", "r²SCAN puts the magnetic metals Cr, Fe and Co too low in energy beside many of their compounds, so one that has been made can seem unstable, most of all where that element is among its competing phases.", "r²SCAN can give a metal moments that are too large, or that the real one lacks, and can choose the wrong order.", "r²SCAN's large moments on Cr made several metals' volumes over 5% too large in our tests."], "caution": "Some of these results are doubtful; see the notes after them.", "values": {"resistivity_300K_microohm_cm": null}, "structure": {"cell": {"a": 8.276, "b": 9.348, "c": 5.276}, "sites": [["Ho", "2a", 0, 0, 0], ["Cr", "4c", 0.2527, 0, 0.4789], ["Cr", "8f", 0.2505, 0.2437, 0.2613], ["Ge", "4c", 0.3466, 0, 0.9792], ["Ge", "4d", 0, 0.1619, 0.5073], ["Ge", "4e", 0.5, 0.1646, 0.5137]], "relaxed_in": "r²SCAN", "starting_structure": "a calculated one from the Materials Project"}, "ground_state": {"method": "r²SCAN", "program": "our DFT code", "energy_above_hull_meV_per_atom": 9, "magnetic_order_without_4f_moments": "antiferromagnetic"}, "notes_on_the_results": {"notes": ["No value is given. The ground state has moments, which a run in PBEsol didn't keep, and this calculation is of the crystal without them.", "The run's numbers follow all the same. They may be far off.", "Our DFT code relaxed the crystal again in r²SCAN, where its volume is 10.2% smaller, its cell's proportions change by 6%, its atoms move by up to 0.11 Å and its space group becomes P6/mmm. Linear response gave its harmonic phonons and their coupling to the electrons, on a mesh that stands for a supercell 15 Å wide. The electrons' smearing of 0.4 eV, with which the phonons were calculated, can hide a weak charge-density wave. For the sums over the Fermi surface, the phonons and their coupling were interpolated onto a much denser mesh.", "By the Boltzmann equation, phonons give a perfect crystal 29.0 μΩ cm at 300 K, as the inverse of its mean conductivity. It is 40.3 in the plane of a and b, and 18.6 along c.", "Carriers, in r²SCAN: a plasma energy of 3.78 eV, 0.63 states per eV per atom at the Fermi level, and a root mean square speed of 0.35 × 10⁶ m/s. The plasma energy is a root mean square over directions. It is 3.25 in the plane of a and b, and 4.67 along c.", "Scattering: λ = 0.41, and λ_tr = 0.39 with each collision counted by how much it turns the current. Half of λ_tr comes from phonons under 25.3 meV. The lifetime, by Drude's formula, is 11.8 fs.", "In μΩ cm, the resistivity is 1207 λ_tr over the square of the plasma energy in eV, times 0.92 for how fully 300 K excites the phonons, and times 0.97 for the rest: the current favours the states that scatter least, and the bands change within kT of the Fermi level. With only the temperature and the phonons' excitation changed, as in Ziman's formula, it rises by 0.391% per K at 300 K, and falls to 2.88 μΩ cm at 77 K, where that formula errs high. Half of the resistivity at 77 K comes from phonons under 20.5 meV.", "The mean free path, weighted by the current, is 4.90 nm. A square wire 8 nm wide along c, the best of three directions at right angles, would have 24.6 μΩ cm, if its walls scatter every electron diffusely. Wires in other directions may differ: in our two tests on cubic metals, they gave up to 7% more in NiAl, and about twice as much in ReO₃.", "By Drude's formula, the resistivity is scaled from the plasma energy on the Fermi surface's mesh to the converged one. The mean free path isn't scaled, and its change with the mesh isn't given. With an eighth of the points on the mesh for the Fermi surface, the resistivity comes out within 1%, and the wire's differs by 1%. The density of states on the mesh for the Fermi surface is 3% below the converged one, so λ is probably about as much too low. The figure that is given for the states at the Fermi level is the converged one, and not the mesh's. The phonons' own mesh wasn't refined. At q = (0.5, 0, 0) and q = (0.5, 0, 0.5) in the reciprocal axes of the cell that it relaxes to, in another space group, where a distortion would double the primitive cell, the phonons are merely interpolated, so an instability there could be missed.", "The remaining notes are on the crystal's structure and ground state.", "The crystal's relaxation began in space group P6/mmm with 13 atoms in the primitive cell, and didn't keep that symmetry.", "A non-collinear magnetic order, of which none was calculated, is likely to be lower."]}, "run_times": {"this_property": ["Our DFT code, r²SCAN single point (13 atoms, 48 k-points): 19 s on 4 vCPUs (Intel Xeon).", "Our DFT code, r²SCAN relaxation, 3 runs (13 atoms): from 16 s (240 k-points, 3 steps) to 19 s (180 k-points, 6 steps) on 16 vCPUs (Intel Xeon), summing to 52 s.", "Our DFT code, r²SCAN DFPT electron–phonon coupling with its ground state, Boltzmann resistivity and Eliashberg equations (13 atoms, 144 k-points, 18-point q-mesh, 3,888-point fine k- and q-mesh): 18 min on 60 vCPUs (Intel Xeon).", "Together these used 18 vCPU-hours."]}}